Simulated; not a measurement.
{"formula": "FeB2O4", "space_group": "P-1", "property": "electronic permittivity and Born charges", "method": {"name": "HSE06 perturbation theory, with the ions held, on the structure from r²SCAN+U (U = 2.5 eV on Fe), in its magnetic order", "program": "dft", "known_error": "In our tests of HSE06 on 15 magnetic insulators, beside four in which it gave no value or didn't finish, the electronic permittivity was typically 6% from the measured one, and no crystal's mean error was much over 10%, except in two compounds of Eu, whose values were 20 and 51% too high."}, "notes": ["The indices and the reflectance, at normal incidence, hold well below the gap and above the vibrations, and the polarisability is by Clausius and Mossotti's relation. A single permittivity is a mean over directions, and the single index and the reflectance follow from the mean electronic permittivity. The principal indices are listed lowest first, and the birefringence is their spread.", "Tensors have x along a and y in the plane of a and b, and a Born tensor is that of the atom at its site's listed position, with a row for each direction of the field. An element's sites are numbered in the structure's order.", "The structure's stability wasn't tested in HSE06.", "The remaining notes are on the crystal's structure and ground state.", "In our tests on oxides, the gap in r²SCAN with a U missed measured ones by 0.5 eV on average, and was about as often too wide as too narrow.", "r²SCAN+U can choose the wrong magnetic order, or give one to a crystal that really has none.", "With a U, an order of the d orbitals can distort a crystal far more than it really does."], "caution": "The crystal's structure or ground state is in some doubt; see the notes after the results.", "structure": {"cell": {"a": 4.434, "b": 5.5, "c": 5.569, "alpha": 61.46, "beta": 74.77, "gamma": 74.45}, "sites": [["Fe", "2i", 0.245, 0.3428, 0.1626], ["B", "2i", 0.1225, 0.0789, 0.797], ["B", "2i", 0.379, 0.7047, 0.4184], ["O", "2i", 0.0211, 0.7976, 0.9957], ["O", "2i", 0.038, 0.7773, 0.4403], ["O", "2i", 0.4626, 0.0532, 0.728], ["O", "2i", 0.4785, 0.5084, 0.6975]], "relaxed_in": "r²SCAN+U (U = 2.5 eV on Fe)", "starting_structure": "a calculated one from the Materials Project"}, "values": {"electronic_permittivity": 3.36, "refractive_index": 1.83, "principal_refractive_indices": [1.812, 1.822, 1.862], "birefringence": 0.05, "reflectance_below_the_gap": 0.086, "electronic_polarisability_Å3_per_formula_unit": 5.96, "electronic_permittivity_tensor": [[3.42, 0.03, -0.06], [0.03, 3.3, -0.03], [-0.06, -0.03, 3.34]], "born_charges_e": [{"site": "Fe", "mean": 2.49, "tensor": [[2.41, 0.18, 0.12], [0.16, 2.65, 0.04], [0.04, -0.01, 2.42]]}, {"site": "B1", "mean": 2.39, "tensor": [[2.45, -0.21, 0], [-0.09, 2.02, -0.03], [-0.04, 0.09, 2.71]]}, {"site": "B2", "mean": 2.51, "tensor": [[2.68, 0.05, -0.04], [-0.06, 2.62, -0.26], [-0.03, -0.35, 2.23]]}, {"site": "O1", "mean": -1.84, "tensor": [[-1.44, -0.03, -0.06], [-0.26, -2.27, 0.01], [0.07, -0.08, -1.8]]}, {"site": "O2", "mean": -1.81, "tensor": [[-2.25, 0.33, -0.17], [0.36, -1.22, 0.07], [-0.24, 0.07, -1.96]]}, {"site": "O3", "mean": -1.82, "tensor": [[-2.24, -0.11, 0.46], [-0.02, -1.8, 0.37], [0.44, 0.38, -1.41]]}, {"site": "O4", "mean": -1.93, "tensor": [[-1.6, -0.22, -0.31], [-0.08, -1.99, -0.21], [-0.25, -0.1, -2.18]]}]}, "ground_state": {"method": "r²SCAN+U", "program": "dft", "energy_above_hull_meV_per_atom": 17, "magnetic_order": "antiferromagnetic"}, "notes_on_the_results": {"notes": ["The remaining notes are on the crystal's structure and ground state.", "The crystal's relaxation began in space group C2/c with 14 atoms in the primitive cell, and didn't keep that symmetry.", "Against the structure on which the magnetic orders were first compared, the lowest one's relaxation strains the crystal by up to 1.3% and shifts atoms by up to 0.05 Å."]}, "run_times": {"this_property": ["HSE06 single point (28 atoms, 12 k-points, spin-polarised): 3.4 min on 16 vCPUs (AMD EPYC).", "HSE06 DFPT permittivity and Born charges with their ground state (28 atoms, 12 k-points, spin-polarised): 21 min on 16 vCPUs (AMD EPYC).", "Together these used 6.4 vCPU-hours."]}}